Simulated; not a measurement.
{"formula": "PtIn6Ga2O8", "space_group": "Fm-3m", "property": "surface energy and band edges", "of": {"face": "(3 3 1)", "termination": "In2O (out of In3GaO), with half a plane of O at 0.60 Å, 2 O at 0.95 Å, InGa (out of In3GaO) at 1.20 Å and Pt at 1.78 Å beneath it as cut"}, "method": {"name": "r²SCAN on a slab", "program": "dft", "known_error": "In our r²SCAN tests on ten faces, ionisation energies were 0.8 eV too low on average and up to 1.7 (MgO and ZnO), and seven faces' affinities 0.4 eV off on average and up to 1.2; the surface energy is untested."}, "notes": ["The band edges are the crystal's own, and leave out the face's states in the gap.", "The cut isn't flat, but goes round some atoms.", "The cut breaks 16.4 In–O (2.26 Å) bonds per nm², for the two new faces together.", "The slab is bare and stoichiometric. A learned potential (PET-OMat) chose its cut and starting positions, from which r²SCAN relaxed it, with its middle held. A reconstruction may have been missed.", "The remaining notes are on the crystal's structure and ground state.", "The gap of an oxide of Zn, Cd, In or tetravalent Sn in r²SCAN is often half the real one.", "With spin–orbit coupling a gap in r²SCAN is usually too narrow, so it needn't be nearer the real one than the gap without."], "structure": {"cell": {"a": 10.03}, "sites": [["Pt", "4a", 0, 0, 0], ["In", "24e", 0.2537, 0, 0], ["Ga", "8c", 0.25, 0.25, 0.25], ["O", "32f", 0.3587, 0.3587, 0.3587]], "relaxed_in": "r²SCAN", "starting_structure": "a calculated one from the Materials Project", "slab": {"atoms": 136, "thickness_A": 18.4, "surface_cell": {"a": 7.09, "b": 15.86, "gamma": 77.1}}}, "values": {"surface_energy_J_per_m2": 0.84, "ionisation_energy_eV": 4.84, "electron_affinity_eV": 3.85, "gap_at_face_eV": 0.58, "filled_surface_states_above_valence_top_eV": 0.41, "tensile_surface_stress_averaged_over_directions_N_per_m": 0.5, "outer_atoms_move_out_from_slab_middle_A": {"In": -0.25, "O": -0.06}}, "ground_state": {"method": "r²SCAN", "program": "dft", "energy_above_hull_meV_per_atom": 0, "magnetic_order": "none"}, "notes_on_the_results": {"notes": ["A calculation of the band edges in HSE06 failed.", "The values leave out spin–orbit coupling, which takes the crystal's gap from 0.99 to 0.88 eV, and can move both band edges."]}, "run_times": {"this_property": ["The learned potential PET-OMat, first guess at the structure, which DFT may not use (17 atoms): 11 s on 4 vCPUs (AMD EPYC).", "The learned potential PET-OMat, screening and relaxations of candidate slabs, 4 runs: from 80 s (at most 128 atoms, 1 face) to 4.2 min (at most 200 atoms, 1 face) on 16 vCPUs, summing to 10 min.", "r²SCAN relaxation in a fixed cell (34 atoms, 16 k-points, cell with vacuum, 5 steps): 36 s on 4 vCPUs (Intel Xeon 6975P-C).", "r²SCAN relaxation in a fixed cell, 5 runs (cell with vacuum): from 21 s (51 atoms, 16 k-points, 5 steps) to 3.5 min (136 atoms, 8 k-points, 5 steps) on 16 vCPUs (AMD EPYC), summing to 7.3 min.", "r²SCAN single point, 6 runs: from 12 s (17 atoms, 96 k-points) to 55 s (51 atoms, 6 k-points, cell with vacuum) on 4 vCPUs, summing to 3.4 min.", "r²SCAN single point, 6 runs (cell with vacuum): from 15 s (51 atoms, 16 k-points) to 3.3 min (136 atoms, 8 k-points) on 16 vCPUs (AMD EPYC), summing to 6.9 min.", "r²SCAN single point with band energies, 3 runs (cell with vacuum): from 26 s (51 atoms, 16 k-points, bands at 7 k-points) to 4.7 min (136 atoms, 8 k-points, bands at 15 k-points) on 16 vCPUs (AMD EPYC), summing to 7.0 min.", "r²SCAN single point with band energies (17 atoms, 4×4×4 k-mesh, bands at 1 k-point): 14 s on 4 vCPUs (AMD EPYC).", "HSE06 single point (17 atoms, 4×4×4 k-mesh): 14 s on 16 vCPUs (AMD EPYC).", "HSE06 single point, 2 runs (cell with vacuum): 3.7 min (34 atoms, 9 k-points) and 14 min (51 atoms, 6 k-points) on 16 vCPUs (AMD EPYC).", "HSE06 single point, unfinished (85 atoms, 9 k-points, cell with vacuum): 5.0 h on 32 vCPUs (AMD EPYC).", "Together these used 174 vCPU-hours.", "These runs were for 3 cuts of its faces together."]}}